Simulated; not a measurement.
{"material": "amorphous Si₈₂B₁₃Al₅ oxynitride with 56% N", "family": "silicate glasses and oxynitrides", "design": {"base": "Si", "second": "B", "second_percent": 13, "third": "Al", "third_percent": 5, "fourth": null, "fourth_percent": 0, "nitrogen": 56}, "nominal_atomic_percent": {"Al": 2.01, "B": 5.22, "N": 33.53, "O": 26.34, "Si": 32.9}, "method": "One cell of this glass, which learned potentials quenched from the melt and DFT then relaxed. One cell's values scatter about the glass's. Springs kept the hot anions from pairing. So fast a quench leaves more disorder than a real glass has, and the composition may really crystallise or unmix. VASP then calculated the cells in r²SCAN+rVV10 at one k-point, without spin. A cell counts as relaxed if no force is over 0.15 eV/Å. A learned potential proposes how the ions follow a strain or a field, and directions in which it slides are pinned. That can leave one cell's modulus a fifth too high. The moduli are Voigt's averages, an upper bound. Neighbours are counted within 1.32 times the cation's usual distance to its three nearest anions, and their means are over the cations. The mean bond length averages each kind of bond's median. The formation energy is from the elements' crystals and molecules, whose runs had their own cutoff and k-meshes, with no correction. The electrons' responses are plain r²SCAN's. The spectrum is of independent electrons on a finer mesh, with the empty bands raised by HSE06's shift. Tauc's line is fitted where α is 30,000 to 200,000 per cm, and no gap is given where it ends well below the cells' lowest transitions. The index is at 633 nm, from ε∞ in a finite field, with that spectrum's dispersion.", "check_against_measurements": {"summary": "Against measurements on dense films and bulk glasses of oxides and oxynitrides, this method's mean error, and its root-mean-square error in a change, were: density 1% low and 5% (45 cases); Young's modulus 18% low and 21% (29 cases); index 1% high and 3% (34 cases); dielectric constant κ 3% low and 37% (76 cases); Tauc gap 13% low and 23% (31 cases, and 1 with no value). Over amorphous materials of all sorts, they were 1% high and 2% for 50 bond lengths, and 1% high and 13% for 53 coordination numbers. No formation energy or thermal conductivity was compared.", "properties": {"density": {"bar": "met", "least_change_taken_as_resolved": "12%"}, "Young's modulus": {"bar": "missed, with an error in a change of 21% (23% among films), against a bar of 11% and 64% for predicting no change", "least_change_taken_as_resolved": "26%"}, "refractive index": {"bar": "missed, with an error in a change of 4.1% among films, against a bar of 3.5% and 19% for predicting no change", "least_change_taken_as_resolved": "7%"}, "dielectric constant κ": {"bar": "missed, with an error in a change of 37% (45% among films), against a bar of 15% and 90% for predicting no change", "least_change_taken_as_resolved": "57%"}, "Tauc gap": {"bar": "missed, with an error in a change of 23%, against a bar of 9% and 39% for predicting no change", "least_change_taken_as_resolved": "26%"}, "mean bond length": {"bar": "missed, with an error in a change of 2.7% among films, against a bar of 2% and 22% for predicting no change", "least_change_taken_as_resolved": "4%"}, "mean coordination number": {"bar": "missed, with an error in a change of 13% (15% among films), against a bar of 10% and 69% for predicting no change", "least_change_taken_as_resolved": "17%"}}}, "caution": "Some of these results are doubtful; see the notes after them.", "atoms_in_the_cell": {"Al": 2, "B": 5, "N": 33, "O": 27, "Si": 33}, "density_g_per_cm3": 2.721, "youngs_modulus_gpa": 167.506, "mean_coordination": 3.9, "mean_bond_length_angstrom": 1.685, "formation_energy_ev_per_atom": -1.8, "static_dielectric_constant": 6.329, "refractive_index": 1.797, "tauc_gap_ev": 4.74, "bulk_modulus_gpa": 113.489, "shear_modulus_gpa": 66.788, "electronic_dielectric_constant": 3.158, "hse06_gap_between_levels_at_gamma_ev": 3.764, "failures": [], "structure_from_the_learned_potential": {"cubic_cell_side_angstrom": 10.578, "positions_angstrom": {"Al": [[4.729, 9.34, 8.405], [9.066, 2.231, 7.333]], "B": [[10.112, 8.513, 3.406], [0.597, 8.59, 1.227], [2.145, 4.875, 7.359], [1.509, 8.299, 4.899], [10.309, 1.285, 8.996]], "N": [[8.95, 8.859, 6.669], [6.789, 9.873, 5.483], [9.141, 0.871, 4.93], [10.573, 2.554, 2.9], [5.262, 0.597, 7.878], [4.367, 3.578, 4.569], [3.116, 9.463, 9.242], [4.286, 8.846, 1.07], [6.202, 1.905, 0.827], [3.246, 0.944, 0.455], [0.951, 0.714, 9.545], [6.443, 4.786, 0.742], [0.566, 7.612, 4.022], [0.919, 4.621, 7.83], [4.186, 6.159, 10.251], [5.854, 8.306, 9.397], [7.332, 2.064, 6.487], [7.686, 6.468, 8.071], [9.402, 0.549, 8.142], [4.155, 0.714, 5.151], [7.286, 7.208, 5.406], [6.23, 4.747, 6.339], [2.459, 0.432, 7.153], [2.567, 5.734, 4.054], [4.648, 2.795, 7.182], [9.954, 2.672, 8.927], [6.41, 1.53, 3.786], [3.273, 5.169, 6.672], [4.905, 6.727, 5.147], [0.485, 5.253, 2.201], [6.873, 3.399, 8.894], [6.197, 7.346, 1.481], [1.218, 3.254, 0.248]], "O": [[8.325, 3.16, 3.876], [8.447, 1.107, 2.153], [0.346, 7.423, 0.573], [4.214, 1.732, 2.601], [1.649, 9.384, 0.996], [2.864, 2.4, 8.887], [4.378, 5.11, 2.251], [6.55, 10.012, 1.929], [0.269, 4.892, 4.889], [4.822, 8.999, 6.564], [10.253, 2.887, 6.002], [8.644, 6.254, 1.577], [2.316, 7.652, 5.819], [6.841, 5.458, 3.457], [2.422, 3.446, 2.703], [1.678, 9.652, 4.822], [1.523, 1.533, 4.805], [10.108, 5.227, 10.155], [0.569, 9.043, 8.181], [10.262, 8.998, 2.166], [8.993, 8.918, 4.054], [8.535, 3.327, 0.993], [9.83, 6.325, 6.474], [8.765, 4.244, 7.159], [5.248, 8.754, 3.767], [4.131, 3.422, 0.349], [8.654, 8.681, 9.288]], "Si": [[0.273, 3.949, 9.486], [7.352, 7.791, 9.023], [9.568, 9.481, 8.106], [6.844, 0.969, 2.167], [4.617, 4.114, 6.202], [3.288, 6.438, 5.406], [7.058, 5.938, 1.877], [8.511, 9.846, 5.288], [5.863, 8.266, 5.229], [5.403, 10.552, 6.146], [7.06, 3.322, 0.164], [10.239, 4.696, 6.41], [8.514, 7.214, 6.569], [3.459, 4.472, 3.375], [4.473, 1.989, 1.021], [7.713, 1.93, 4.823], [2.447, 0.369, 5.451], [8.953, 2.622, 2.415], [3.646, 1.557, 7.762], [0.887, 5.914, 3.77], [1.017, 3.606, 1.956], [5.571, 8.766, 2.199], [6.177, 2.217, 7.714], [4.688, 4.941, 0.647], [7.302, 4.773, 7.737], [6.365, 5.845, 4.969], [10.143, 6.055, 0.983], [4.782, 1.934, 4.082], [4.993, 7.501, 0.168], [2.043, 1.854, 10.203], [3.087, 9.781, 0.365], [1.734, 10.124, 8.505], [10.55, 1.965, 4.593]]}}, "structure_relaxed_by_dft": {"cubic_cell_side_angstrom": 10.559, "positions_angstrom": {"Al": [[4.716, 9.306, 8.393], [9.049, 2.235, 7.326]], "B": [[10.069, 8.498, 3.394], [0.581, 8.605, 1.222], [2.153, 4.88, 7.356], [1.494, 8.289, 4.875], [10.291, 1.296, 8.98]], "N": [[8.932, 8.843, 6.669], [6.77, 9.843, 5.487], [9.134, 0.854, 4.924], [0.007, 2.534, 2.888], [5.252, 0.584, 7.867], [4.35, 3.567, 4.562], [3.106, 9.439, 9.233], [4.258, 8.825, 1.08], [6.197, 1.909, 0.826], [3.247, 0.948, 0.439], [0.95, 0.715, 9.529], [6.438, 4.796, 0.712], [0.553, 7.604, 4.006], [0.922, 4.615, 7.808], [4.136, 6.153, 10.25], [5.838, 8.277, 9.38], [7.324, 2.051, 6.477], [7.681, 6.439, 8.078], [9.389, 0.558, 8.127], [4.152, 0.714, 5.148], [7.271, 7.186, 5.427], [6.225, 4.731, 6.326], [2.456, 0.417, 7.137], [2.562, 5.738, 4.032], [4.638, 2.785, 7.168], [9.943, 2.682, 8.911], [6.404, 1.531, 3.779], [3.273, 5.178, 6.656], [4.901, 6.703, 5.118], [0.475, 5.243, 2.188], [6.874, 3.381, 8.879], [6.169, 7.332, 1.485], [1.214, 3.257, 0.245]], "O": [[8.338, 3.148, 3.882], [8.434, 1.096, 2.15], [0.361, 7.43, 0.569], [4.211, 1.71, 2.59], [1.63, 9.414, 1.013], [2.849, 2.4, 8.857], [4.408, 5.083, 2.255], [6.512, 9.996, 1.922], [0.267, 4.869, 4.87], [4.807, 8.961, 6.563], [10.241, 2.871, 6.0], [8.635, 6.274, 1.546], [2.302, 7.649, 5.804], [6.877, 5.452, 3.446], [2.424, 3.443, 2.684], [1.668, 9.647, 4.791], [1.532, 1.551, 4.807], [10.089, 5.236, 10.121], [0.564, 9.021, 8.175], [10.212, 8.994, 2.155], [8.946, 8.878, 4.047], [8.523, 3.334, 1.003], [9.823, 6.304, 6.467], [8.754, 4.224, 7.135], [5.218, 8.75, 3.774], [4.125, 3.418, 0.338], [8.64, 8.671, 9.281]], "Si": [[0.281, 3.959, 9.463], [7.349, 7.749, 9.049], [9.545, 9.467, 8.101], [6.83, 0.967, 2.163], [4.611, 4.109, 6.191], [3.282, 6.439, 5.388], [7.055, 5.935, 1.862], [8.489, 9.817, 5.285], [5.854, 8.237, 5.226], [5.385, 10.518, 6.14], [7.054, 3.32, 0.159], [10.235, 4.674, 6.401], [8.511, 7.199, 6.571], [3.455, 4.468, 3.366], [4.47, 1.986, 1.012], [7.709, 1.918, 4.819], [2.445, 0.37, 5.435], [8.948, 2.609, 2.411], [3.638, 1.546, 7.744], [0.879, 5.902, 3.757], [1.015, 3.596, 1.948], [5.541, 8.747, 2.206], [6.17, 2.206, 7.697], [4.677, 4.935, 0.642], [7.295, 4.756, 7.721], [6.372, 5.826, 4.958], [10.138, 6.058, 0.968], [4.775, 1.931, 4.071], [4.964, 7.493, 0.166], [2.036, 1.857, 10.183], [3.072, 9.77, 0.371], [1.727, 10.101, 8.495], [10.532, 1.957, 4.584]]}}, "notes_on_the_results": {"known_limit": "Over the 6 cells of amorphous Si₈₂B₁₃Al₅ oxynitride with 56% N, 3 of the 31 B atoms have only two neighbours. The learned potential's fast quench often leaves such atoms, so boron's coordination here, and the properties that depend on it, needn't be a real glass's."}, "run_times": ["melt and quench on the learned potential PET-MAD-S 1.6 (with VASP's single points, to correct its pressure), 6 runs (97 to 102 atoms): 5,010 to 5,530 s each on 4 vCPUs (AMD EPYC).", "r²SCAN+rVV10 relaxation in VASP, 6 runs (97 to 102 atoms): 261 to 1,954 s each on 16 vCPUs (AMD EPYC, Intel Xeon).", "r²SCAN response to a field in VASP, 4 runs (97 to 102 atoms): 513 to 1,349 s each on 16 vCPUs (AMD EPYC, Intel Xeon).", "r²SCAN+rVV10 force constants in VASP, 4 runs (97 to 102 atoms): 352 to 692 s each on 16 vCPUs (AMD EPYC, Intel Xeon).", "r²SCAN+rVV10 elastic constants in VASP, 6 runs (97 to 102 atoms): 485 to 932 s each on 16 vCPUs (AMD EPYC, Intel Xeon).", "HSE06 levels in VASP, 4 runs (97 to 102 atoms): 99 to 129 s each on 16 vCPUs (AMD EPYC, Intel Xeon).", "r²SCAN optical spectrum in VASP, 4 runs (97 to 102 atoms): 359 to 532 s each on 16 vCPUs (AMD EPYC, Intel Xeon)."]}